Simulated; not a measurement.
{"formula": "CsNa2As", "space_group": "Pmmn", "property": "effective masses", "method": {"name": "r²SCAN+rVV10 without spin–orbit coupling or phonons, as the bare bands' conductivity masses, averaged over each edge's carriers at 300 K", "program": "The DFT code and BoltzTraP2 26.3.1", "known_error": "In our tests against HSE06 with spin–orbit coupling, r²SCAN's mean masses were 8% off for the electrons of 12 semiconductors and 13% off for the holes of nine, which were mostly too light."}, "notes": ["A carrier's mass is the harmonic mean over directions.", "The distance to the next band is the least at one k-point, among the states within 0.1 eV of the edge.", "Coordinates of k are in the reciprocal axes of the conventional cell."], "caution": "The crystal's structure or ground state is in some doubt; see the notes after the results.", "structure": {"origin_choice": 2, "cell": {"a": 5.065, "b": 7.085, "c": 7.379}, "sites": [["Cs", "2a", 0.25, 0.25, 0.0773], ["Na", "4e", 0.25, 0.0365, 0.6053], ["As", "2b", 0.25, 0.75, 0.3114]], "relaxed_in": "r²SCAN+rVV10", "starting_structure": "a calculated one, made by putting other elements into a structure from the Materials Project or the Crystallography Open Database and relaxing it with the learned potential PET-OMat"}, "values": {"electron_mass_mₑ": 0.16, "electron_masses_by_direction_mₑ": {"along c": 0.14, "along a": 0.16, "along b": 0.19}, "electron_density_of_states_mass_mₑ": 0.15, "effective_density_of_conduction_states_at_300_K_per_cm3": 1.5e+18, "conduction_bottom_at": "Γ", "distance_to_the_next_conduction_band_eV": 0.71, "hole_mass_mₑ": 1.2, "hole_masses_by_direction_mₑ": {"along a": 0.49, "along b": 2.5, "along c": 8.8}, "hole_density_of_states_mass_mₑ": 2.1, "effective_density_of_valence_states_at_300_K_per_cm3": 7.9e+19, "valence_top_at": "zone-boundary point k = (0, 0, 0.5)", "distance_to_the_next_valence_band_eV": 0.04}, "ground_state": {"method": "r²SCAN+rVV10", "program": "dft", "energy_above_hull_meV_per_atom": 4, "magnetic_order": "none"}, "notes_on_the_results": {"notes": ["The remaining notes are on the crystal's structure and ground state.", "At its size, the gap in r²SCAN+rVV10 is typically 20 to 40% too narrow, by our tests, and can be under half the real one."]}, "run_times": {"this_property": ["r²SCAN+rVV10 single point with band energies (8 atoms, 90 k-points, bands at 45 k-points): 21 s on 4 vCPUs (Intel Xeon).", "r²SCAN+rVV10 single point with band energies, 5 runs (8 atoms, 90 k-points): from 10 s (bands at 246 k-points) to 29 s (bands at 320 k-points) on 16 vCPUs (Intel Xeon), summing to 83 s.", "BoltzTraP2, band interpolation and Boltzmann transport (8 atoms, 5 bands, 577 irreducible k-points): 20 s on 4 vCPUs (AMD EPYC).", "Together these used 25 vCPU-minutes."]}}